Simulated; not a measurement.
{"formula": "Y6GeS5", "space_group": "C2/m", "property": "relaxed structure and formation energy", "method": {"name": "r²SCAN", "program": "dft", "known_error": "On compounds other than oxides and halides in our tests, it missed measured formation enthalpies by 0.06 eV per atom and volumes by 1.6% on average. Its competing phases and elements may have used any of our builds. Put on one zero, their energies agreed within 0.13 meV per atom in nine of ten, but about one magnetic run in fifty ended in another state."}, "notes": ["A learned potential took the relaxation's first steps, and DFT finished it. No distortion of lower symmetry was looked for, except any that an order of spins or orbitals brings, so the crystal may be unstable against one.", "The hull is built from a list of measured and predicted phases of these elements, in the same method. Most of those were relaxed by a learned potential and then loosely by DFT, which in a few left the potential's cell as it was.", "In our tests the cohesive energies of 22 transition metals missed by 0.4 eV per atom on average, and a compound carries its elements' errors in proportion.", "The states at the Fermi level are averaged over about 0.1 eV.", "A label such as Y1 counts that element's sites, in the structure's order.", "The formation energy is relative to hcp Y (ferromagnetic in r²SCAN, unlike the real metal; the moments lower that metal by about 40 meV per Y atom), diamond Ge and orthorhombic S₈.", "Our list of phases has no other structure of this formula, so none was compared."], "values": {"formation_energy_eV_per_atom": -2.111, "energy_above_hull_meV_per_atom": 2, "cohesive_energy_eV_per_atom": 5.73, "band_gap_eV": 0.0, "states_at_fermi_level_per_eV_per_atom": 0.35, "unenhanced_sommerfeld_coefficient_mJ_per_K2_per_mol_of_atoms": 0.83, "density_g_per_cm3": 4.84, "volume_Å3_per_atom": 21.91, "magnetic_order": "none", "dimensions_of_bonding": 3, "is_polar": false, "nearest_neighbours_Å": {"Y–Ge": 2.79, "Y–S": 2.8}, "neighbours": {"Y1": "1 Ge at 2.79 Å and 5 S (4 at 2.80 and 1 at 2.81 Å)", "Y2": "1 Ge at 2.79 Å and 5 S (4 at 2.80 and 1 at 2.81 Å)", "Ge": "6 Y at 2.79 Å [octahedron]", "S1": "6 Y (4 at 2.80 and 2 at 2.81 Å)", "S2": "6 Y at 2.80 Å", "S3": "6 Y (4 at 2.80 and 2 at 2.81 Å)"}, "shortest_distances_of_other_pairs_Å": {"Y–Y": 3.94}, "lowest_mixture_of_other_formulas": [{"formula": "Y4GeS3", "space_group": "I4/mmm", "share_of_atoms": 0.667, "formation_energy_eV_per_atom": -2.038, "structure_is_by_analogy": true}, {"formula": "YS", "space_group": "Fm-3m", "share_of_atoms": 0.333, "formation_energy_eV_per_atom": -2.264, "structure_is_from": "the Materials Project"}], "energy_above_that_mixture_meV_per_atom": 2}, "structure": {"cell": {"a": 6.857, "b": 11.875, "c": 6.851, "beta": 109.46}, "sites": [["Y", "4i", 0.2491, 0, 0.7506], ["Y", "8j", 0.2491, 0.166, 0.2495], ["Ge", "2a", 0, 0, 0], ["S", "2d", 0, 0.5, 0.5], ["S", "4g", 0, 0.3331, 0], ["S", "4h", 0, 0.1671, 0.5]], "relaxed_in": "r²SCAN", "before_relaxation": {"source": "a calculated one from the Alexandria database", "space_group": "C2/m", "cell": {"a": 6.863, "b": 11.878, "c": 6.881, "beta": 109.31}, "sites": [["Y", "4i", 0.2504, 0, 0.7505], ["Y", "8j", 0.2497, 0.1667, 0.25], ["Ge", "2a", 0, 0, 0], ["S", "2d", 0, 0.5, 0.5], ["S", "4g", 0, 0.3331, 0], ["S", "4h", 0, 0.1665, 0.5]]}}, "notes_on_the_results": {"notes": ["Through its 5 S, each Y shares edges with 8 Y, and corners with 9 Y (Y–S–Y 90 to 180°). That count leaves out Ge.", "The relaxed crystal is itself among the listed phases, one from Alexandria.", "No lower state came from starting with parallel spins."]}, "run_times": {"relaxation_and_ground_state": ["The learned potential PET-MAD, first guess at the structure, which DFT may not use (12 atoms): 15 s on 4 vCPUs (AMD EPYC).", "r²SCAN single point, 2 runs (12 atoms): 14 s (5×5×5 k-mesh, light settings) and 15 s (32 k-points, spin-polarised) on 4 vCPUs (AMD EPYC).", "r²SCAN single point, 3 runs (12 atoms): from 9 s (5×5×5 k-mesh, spin-polarised, light settings) to 12 s (360 k-points) on 16 vCPUs (AMD EPYC), summing to 31 s.", "r²SCAN relaxation (12 atoms, 160 k-points, 4 steps): 12 s on 16 vCPUs (AMD EPYC).", "r²SCAN single point with band energies (12 atoms, 192 k-points, bands at 272 k-points): 20 s on 16 vCPUs (AMD EPYC).", "Together these used 20 vCPU-minutes."]}}